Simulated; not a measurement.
{"formula": "HoRh2Ge2", "space_group": "I4/mmm", "property": "surface energy and work function", "of": {"face": "(0 0 1)", "terminations": ["Ho, with Ge at 1.25 Å beneath it as cut", "Ge, with 2 Rh at 1.32 Å beneath it as cut"]}, "method": {"name": "r²SCAN on a slab", "program": "our DFT code", "known_error": "In our r²SCAN tests, work functions were 0.2 eV too low on average and up to 0.7 (37 faces of 16 crystals), and five elements' mean surface energies within 21% of measurement; compounds' are untested."}, "notes": ["The surface stress is rough: in our test on one face of a metal, it went from 0.8 to 1.9 N/m with the mesh and the thickness.", "The cut breaks 23.8 Ho–Ge (3.15 Å), 23.8 Ho–Rh (3.28 Å) and 6.0 Ge–Ge (2.49 Å) bonds per nm², for the two new faces together.", "The slab's two sides differ, so its energy and stress are their means, and any pair of numbers is in the order of the terminations.", "The slab is bare and stoichiometric. A learned potential (PET-OMat) chose its cut and starting positions, from which r²SCAN relaxed it, with its middle held. A reconstruction may have been missed, and no other thickness was tried.", "The remaining notes are on the crystal's structure and ground state.", "Ho is calculated as trivalent, with its 4f electrons held in the core, so their moment and levels are left out. Its PAW file is pslibrary's, regenerated with an added f projector that was set by agreement with VASP."], "values": {"mean_surface_energy_J_per_m2": 1.27, "work_function_eV": [2.78, 4.56], "mean_tensile_surface_stress_averaged_over_directions_N_per_m": -0.2, "outer_atoms_move_out_from_slab_middle_A": [{"Ho": -0.49}, {"Ge": -0.11}]}, "structure": {"cell": {"a": 4.097, "c": 10.261}, "sites": [["Ho", "2a", 0, 0, 0], ["Rh", "4d", 0, 0.5, 0.25], ["Ge", "4e", 0, 0, 0.3786]], "relaxed_in": "r²SCAN", "starting_structure": "a calculated one from the Materials Project", "slab": {"atoms": 15, "thickness_A": 15.4, "surface_cell": {"a": 4.1, "b": 4.1, "gamma": 90.0}}}, "ground_state": {"method": "r²SCAN", "program": "our DFT code", "energy_above_hull_meV_per_atom": 0, "magnetic_order_without_4f_moments": "none"}, "notes_on_the_results": {"notes": ["Another cut of this face gives 1.33 J/m²."]}, "run_times": {"this_property": ["The learned potential PET-OMat, first guess at the structure, which DFT may not use (5 atoms): 7 s on 4 vCPUs (Intel Xeon).", "The learned potential PET-OMat, screening and relaxations of candidate slabs, 3 runs (at most 112 atoms): from 28 s (1 face) to 3.5 min (13 faces) on 16 vCPUs, summing to 4.6 min.", "Our DFT code, r²SCAN relaxation in a fixed cell, 2 runs (cell with vacuum, 5 steps): 24 s (15 atoms, 81 k-points) and 4.1 min (30 atoms, 49 k-points) on 4 vCPUs (Intel Xeon).", "Our DFT code, r²SCAN relaxation in a fixed cell, 3 runs (cell with vacuum): from 51 s (20 atoms, 81 k-points, 6 steps) to 93 s (40 atoms, 36 k-points, 6 steps) on 16 vCPUs (AMD EPYC), summing to 3.3 min.", "Our DFT code, r²SCAN single point, 5 runs: from 40 s (15 atoms, 196 k-points, cell with vacuum) to 2.8 min (10 atoms, 1,300 k-points) on 4 vCPUs, summing to 6.6 min.", "Our DFT code, r²SCAN single point, 5 runs: from 27 s (10 atoms, 1,260 k-points) to 2.1 min (30 atoms, 100 k-points, cell with vacuum) on 16 vCPUs (AMD EPYC), summing to 6.5 min.", "Together these used 4.6 vCPU-hours.", "These runs were for 5 cuts of its faces together."]}}